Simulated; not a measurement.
{"material": "amorphous Si₇₇N₁₈C₅ at 2.630 g/cm³", "nominal_atomic_percent": {"C": 5.0, "N": 18.0, "Si": 77.0}, "how_its_cells_were_made": "Learned potentials (NEPs) cooled 6 melts of about 100 atoms (starting temperature 2700 to 3300 K) at 6 to 7.3 K/ps, at the stated density. Of several coolings of each, the amorphous one of lowest energy was annealed by the learned potential PET-MAD. The amorphous ones were 6 from NEP89. VASP, in r²SCAN+rVV10 without spin, then relaxed each glass's atoms at 0 K. Springs hindered gas molecules from forming while it was hot. The density is an input. So fast a quench leaves far more dangling bonds than a real film has, and the composition may really crystallise or unmix.", "cell": "Number 3 of 6. One cell's values scatter about the glass's.", "atoms_in_the_cell": {"C": 5, "N": 18, "Si": 77}, "structure": {"method": "A learned potential's quench, last relaxed in r²SCAN+rVV10 by our DFT code.", "cubic_cell_side_angstrom": 11.604, "positions_angstrom": {"C": [[6.84, 7.36, 3.76], [3.92, 4.96, 5.46], [9.43, 7.61, 5.19], [7.75, 6.13, 3.37], [4.1, 6.56, 5.28]], "N": [[6.73, 10.37, 2.95], [1.56, 4.29, 3.85], [4.08, 4.99, 11.54], [6.81, 7.04, 6.69], [3.11, 11.5, 3.14], [6.68, 4.01, 2.27], [3.57, 2.27, 4.55], [4.79, 10.61, 1.14], [4.52, 6.78, 2.06], [5.44, 1.4, 2.53], [4.5, 9.07, 3.68], [5.13, 11.55, 4.95], [11.05, 6.57, 9.59], [1.91, 5.86, 1.64], [10.91, 5.73, 2.97], [1.46, 7.18, 4.03], [3.96, 3.98, 2.46], [6.88, 9.47, 5.53]], "Si": [[3.65, 10.01, 2.39], [8.68, 2.84, 4.63], [7.21, 10.72, 6.7], [1.03, 5.78, 3.15], [9.77, 2.27, 2.67], [3.59, 5.41, 1.53], [3.33, 5.63, 10.1], [9.57, 8.65, 11.5], [7.11, 4.38, 3.94], [11.52, 9.32, 7.56], [9.45, 8.81, 2.17], [1.01, 0.74, 8.91], [10.15, 11.33, 4.71], [0.89, 8.85, 4.08], [10.81, 6.76, 11.29], [1.29, 7.22, 0.7], [6.68, 11.51, 10.17], [7.17, 8.72, 2.39], [5.33, 3.03, 1.86], [8.17, 0.24, 0.45], [1.69, 0.39, 6.62], [10.22, 6.43, 6.42], [1.62, 0.72, 2.88], [2.38, 7.27, 5.48], [2.41, 7.74, 10.33], [10.2, 4.17, 5.81], [11.33, 2.97, 0.13], [5.92, 7.59, 10.25], [5.04, 7.37, 6.82], [4.33, 0.94, 3.8], [9.55, 6.82, 3.44], [9.14, 5.19, 0.26], [5.62, 4.07, 5.8], [0.33, 2.98, 9.44], [8.02, 10.21, 8.78], [7.55, 7.88, 5.38], [0.69, 3.53, 5.18], [3.25, 2.06, 6.29], [5.1, 6.03, 8.73], [9.55, 6.64, 8.68], [4.03, 2.5, 9.48], [4.07, 9.52, 7.42], [10.57, 9.1, 5.4], [7.32, 5.53, 1.61], [2.45, 4.31, 6.67], [10.49, 4.33, 1.92], [9.81, 11.26, 2.41], [5.34, 2.24, 7.5], [10.2, 3.35, 7.98], [6.18, 11.53, 1.8], [8.11, 8.16, 9.74], [7.18, 1.83, 8.97], [4.91, 7.35, 3.68], [0.97, 6.25, 6.92], [4.51, 10.93, 11.06], [5.79, 10.09, 4.34], [8.46, 4.64, 8.77], [1.95, 9.63, 6.34], [2.32, 3.98, 8.95], [9.0, 2.41, 0.41], [5.08, 11.59, 6.73], [5.14, 3.6, 11.21], [0.69, 7.49, 8.81], [9.25, 1.27, 7.97], [1.46, 9.26, 1.83], [5.9, 7.24, 0.98], [4.2, 9.1, 9.74], [1.48, 1.57, 0.75], [10.18, 10.82, 11.06], [7.48, 3.62, 10.58], [10.57, 11.12, 8.8], [2.78, 0.81, 10.51], [0.23, 11.13, 1.14], [3.26, 3.89, 4.0], [6.8, 5.36, 7.3], [8.49, 0.84, 5.84], [0.39, 1.18, 4.83]]}}, "density": {"method": "It's an input.", "g_per_cm3": 2.63}, "pressure": {"method": "The static pressure at that density, in r²SCAN+rVV10 by our DFT code.", "known_error": "It was within 1.5 GPa of VASP's in 19 films. It depends on the quench, and isn't a prediction of a deposited film's stress.", "gpa": 2.0}, "thermal_conductivity": {"method": "Calculated by the harmonic theory of Allen and Feldman, in r²SCAN+rVV10 without spin, by our plane-wave PAW DFT code. That relaxed the cell's atoms again at its volume, to 0.003 eV/Å, and found its force constants by perturbation theory, at 500 eV and the k-point (¼, ¼, ¼). They were interpolated to 4×4×4 wavevectors. The long-ranged forces of the Born charges are left out in this cell, where the filled and empty levels at that k-point, which may be a defect's, lie within 0.5 eV, and the levels there are smeared by 0.05 eV. A mode's diffusivity sums its couplings to the others by the heat flux, and we gave that sum's delta function a Gaussian's standard deviation of 1.3 meV, which is four spacings of the lower half of the modes. The modes have Bose–Einstein statistics, and the structure is frozen at every temperature. Anharmonicity, the long free paths of sound waves, any electrons' heat and a film's interfaces are left out.", "known_error": "It failed its check, and can read far too low. For 17 films of silicon nitride, silicon and carbon at room temperature, it gave a median 0.7 of the measured value, and 0.4 to 1.0 for eight in ten. It told them apart no better than one constant does. Hydrogenated silicon came out at a third of the measured value, and a bulk diamond-like carbon at under a tenth. Three carbon films read 0.8 to 1.5 at room temperature, and 0.4 to 0.9 at 100 K.", "cautions": ["Some of these results are doubtful; see the notes after them."], "at_300_k_w_per_m_k": 0.838, "along_x_y_and_z_at_300_k_w_per_m_k": [0.793, 0.853, 0.866], "by_temperature_w_per_m_k": {"100 K": 0.441, "150 K": 0.616, "200 K": 0.725, "250 K": 0.793, "300 K": 0.838, "400 K": 0.889, "500 K": 0.916, "600 K": 0.931}, "notes_on_the_results": {"cautions": ["In this cell, halving or doubling the Gaussian changes the value at 100 K by 15%."]}}, "run_times": ["r²SCAN+rVV10 relaxation, perturbation theory and Allen–Feldman sums in our DFT code (100 atoms): 584 s on 16 vCPUs (AMD EPYC)."]}